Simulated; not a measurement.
{"formula": "TaCl4", "space_group": "C2/m", "property": "band gap under pressure", "method": {"name": "r²SCAN+rVV10, from cells of slightly less and more volume with the shape and atoms relaxed, at 0 K", "program": "dft", "known_error": "In our tests of r²SCAN on nine mostly stiff crystals without moments, the gap's dE/d ln V was on average 1.0 eV from the measured one and its dE/dP 7 meV per GPa, though a soft crystal's error per GPa can be many times that."}, "notes": ["Its molecules, chains or layers are only weakly bound to one another, so the modulus, and any slope per GPa, is rough.", "The slopes leave out spin–orbit coupling, which can change them.", "The remaining notes are on the crystal's structure and ground state.", "The gap of a halide in r²SCAN+rVV10 is typically 25 to 35% too narrow, by our tests."], "caution": "Some of these results are doubtful; see the notes after them.", "values": {"gap_slope_with_pressure_meV_per_GPa": -46.2, "gap_slope_with_log_volume_eV": 0.77, "least_direct_gap_slope_with_log_volume_eV": 0.51, "hydrostatic_bulk_modulus_GPa": 16.7}, "structure": {"cell": {"a": 11.755, "b": 6.752, "c": 8.177, "beta": 131.78}, "sites": [["Ta", "4g", 0, 0.2185, 0], ["Cl", "4i", 0.2172, 0, 0.1814], ["Cl", "4i", 0.3116, 0, 0.8423], ["Cl", "8j", 0.0299, 0.2446, 0.3078]], "relaxed_in": "r²SCAN+rVV10", "starting_structure": "a measured one from the Crystallography Open Database"}, "ground_state": {"method": "r²SCAN+rVV10", "program": "dft", "energy_above_hull_meV_per_atom": 8, "band_gap_eV": 1.38, "band_gap_with_spin_orbit_eV": 1.36, "magnetic_order": "none"}, "notes_on_the_results": {"notes": ["With 2% less and more volume (steps of 0.02 in ln V), and the shape and atoms relaxed, the pressure changes by +0.37 and −0.30 GPa, which is a bulk modulus of 16.7 GPa. Each 1% of volume changes a by 0.48%, b by 0.08% and c by 0.36%, and the angles too.", "The r²SCAN+rVV10 gap changes by −16 meV when squeezed and by +15 meV when stretched, so dE/d ln V is 0.77 eV and dE/dP is −46.2 meV per GPa.", "The least direct gap changes by −10 meV when squeezed and by +10 meV when stretched, so its dE/d ln V is 0.51 eV and its dE/dP is −30.8 meV per GPa.", "A slope of under 1 eV in the volume is within the method's error, so even its sign is unsure.", "The remaining notes are on the crystal's structure and ground state.", "Learned potentials relaxed some other structures of this formula and put them higher, and DFT didn't calculate them, so one may still be lower."]}, "run_times": {"this_property": ["r²SCAN+rVV10 relaxation in a fixed cell, 7 runs (10 atoms, 180 k-points): from 10 s (1 step) to 23 s (6 steps) on 16 vCPUs (AMD EPYC), summing to 1.8 min.", "r²SCAN+rVV10 single point with band energies, 3 runs (10 atoms, 45 k-points): from 7 s (bands at 53 k-points) to 7 s (bands at 61 k-points) on 16 vCPUs (AMD EPYC), summing to 21 s.", "Together these used 34 vCPU-minutes."]}}